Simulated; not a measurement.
{"formula": "AgCu2InF8", "space_group": "I-4", "property": "surface energy and band edges", "of": {"face": "(1 1 2)", "terminations": ["half a plane of F, with 2 F at 0.41 Å beneath it as cut", "half a plane of F, with F at 0.43 Å and F at 0.64 Å beneath it as cut"]}, "method": {"name": "r²SCAN on a slab", "program": "dft"}, "notes": ["The cut leaves half of one plane on each side, and a face that ends in a whole plane can have very different values.", "The cut breaks 5.1 Ag–F (2.39 to 2.57 Å), 5.1 In–F (2.14 to 2.26 Å) and 3.1 Cu–F (1.90 Å) bonds per nm², for the two new faces together.", "The slab's two sides differ, so its energy and stress are their means, and any pair of numbers is in the order of the terminations.", "The slab is bare and stoichiometric. A learned potential (PET-OMat) chose its cut.", "The remaining notes are on the crystal's structure and ground state.", "r²SCAN can choose the wrong magnetic order, or give one to a crystal that really has none."], "caution": "Some of these results are doubtful; see the notes after them.", "structure": {"cell": {"a": 5.406, "c": 10.274}, "sites": [["Ag", "2a", 0, 0, 0], ["Cu", "2b", 0, 0, 0.5], ["Cu", "2c", 0, 0.5, 0.25], ["In", "2d", 0, 0.5, 0.75], ["F", "8g", 0.1277, 0.3004, 0.5689], ["F", "8g", 0.1917, 0.7744, 0.1952]], "relaxed_in": "r²SCAN", "starting_structure": "a calculated one from the Alexandria database", "slab": {"atoms": 144, "thickness_A": 18.4, "surface_cell": {"a": 7.65, "b": 12.81, "gamma": 90.0}}}, "values": {"mean_surface_energy_J_per_m2": null, "ionisation_energy_eV": null, "electron_affinity_eV": null}, "ground_state": {"method": "r²SCAN", "program": "dft", "energy_above_hull_meV_per_atom": 87, "magnetic_order": "ferromagnetic", "kind_of_order_is_decided_in_this_method": false}, "notes_on_the_results": {"notes": ["As cut, the slab has an electric field inside, from a polar cut or from charge that passes between its sides, and it wasn't relaxed. Another termination of this face needn't have one. Such a field tilts a slab's levels, and makes its energy depend on its thickness. So its figures are unreliable, and none is given as a value.", "The remaining notes are on the crystal's structure and ground state.", "The magnetic order is undecided, since the lowest states are too close to rank with confidence.", "Without a U, the gap in r²SCAN of a compound with moments on an open d shell can be several times too narrow."], "on_the_method": {"known_error": "None applies, since it gives no value."}}, "run_times": {"this_property": ["The learned potential PET-OMat, first guess at the structure, which DFT may not use (12 atoms): 8 s on 4 vCPUs (AMD EPYC).", "The learned potential PET-OMat, screening and relaxations of candidate slabs, 4 runs (at most 96 atoms): from 1.7 min (1 face) to 8.4 min (12 faces) on 16 vCPUs (AMD EPYC), summing to 15 min.", "r²SCAN single point, 31 runs (spin-polarised): from 23 s (12 atoms, 216 k-points) to 31 min (120 atoms, 50 k-points, cell with vacuum) on 16 vCPUs, summing to 4.3 h.", "r²SCAN single point, 3 runs (12 atoms, spin-polarised): from 69 s (220 k-points) to 74 s (252 k-points) on 4 vCPUs (Intel Xeon), summing to 3.5 min.", "r²SCAN single point (144 atoms, 40 k-points, spin-polarised, cell with vacuum): 22 min on 32 vCPUs (Intel Xeon).", "r²SCAN relaxation in a fixed cell, 12 runs (spin-polarised, cell with vacuum): from 99 s (48 atoms, 12 k-points, 7 steps) to 29 min (108 atoms, 21 k-points, 14 steps) on 16 vCPUs, summing to 1.7 h.", "r²SCAN relaxation in a fixed cell (120 atoms, 28 k-points, spin-polarised, cell with vacuum, 14 steps): 47 min on 32 vCPUs (Intel Xeon).", "r²SCAN single point with band energies, 3 runs (spin-polarised, cell with vacuum): from 4.9 min (72 atoms, 20 k-points, bands at 20 k-points) to 44 min (120 atoms, 50 k-points, bands at 22 k-points) on 16 vCPUs (Intel Xeon), summing to 69 min.", "r²SCAN single point with band energies, 2 runs (12 atoms, bands at 1 k-point, spin-polarised): 11 s (4×4×4 k-mesh) and 18 s (128 k-points) on 4 vCPUs (Intel Xeon).", "HSE06 single point with band energies (12 atoms, 4×4×4 k-mesh, bands at 3 k-points, spin-polarised): 54 s on 16 vCPUs (AMD EPYC).", "Together these used 156 vCPU-hours.", "These runs were for 7 cuts of its faces together."]}}